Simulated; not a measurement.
{"material": "amorphous SiO₂/largely crystalline HfO₂ with an oxide layer of 75% Lu and 25% W", "family": "dipole layers between amorphous silica and largely crystalline hafnia", "design": {"dopant": "W", "codopant": "Lu", "share": 75}, "added_cations_1e14_per_cm2": {"Lu": 5.44, "W": 1.81}, "method": "Learned potentials made this structure. NEP89 quenched the two films, and PET-MAD relaxed them, and then, with every mass set to 25 u, melted the middle of the stack at 5000 K, held it at 3200 K for 4.5 ps, cooled it to 1400 K in 9 ps and then to 100 K, and relaxed it. r²SCAN at 500 eV (PAW, Γ point, dipole correction) then relaxed it for up to 12 steps, towards 0.12 eV/Å. Atoms tagged 0 stayed where the potentials put them, and those tagged 2 moved as one body. The undoped stacks' and crystalline oxides' values were calculated beforehand in the DFT code, with the same PAW files. A threshold shift is the vacuum step of a blank, which is the same stack with a layer of HfO₂, less this stack's.", "check_against_measurements": "This method missed its check: for six elements, differences between mean shifts were 0.32 V off, where 0.25 was allowed and predicting no change gives 0.44. That supports a large change's direction, and not its size. The other quantities are unchecked. No measured shift was compared for Lu. No measured shift was compared for W.", "limits": "There is no silicon channel, gate metal or fixed charge, and the layer was put at the interface by hand. The potentials have no explicit long-range electrostatics. PET-MAD's energies favour large dipoles more than r²SCAN's do, so it probably exaggerates differences between layers. The slab's free faces can set its gap. The melt's height is fixed by an assumed volume for each oxide, which the added thickness mostly repeats.", "note": "This is one small glass. Its step scatters from glass to glass by 0.6 to 1.2 V, depending on the layer, so only the mean of many is a prediction. A state's shares are as the DFT code divides it among the atoms, and another division would give other shares.", "zero_of_the_shifts": "The blank only adds HfO₂ to HfO₂, which should shift nothing, yet its vacuum step lies 0.26 ± 0.05 V from that of the stack with no layer, for an unknown cause. So the zero of these shifts is unsure by about that much, and those from the blank were mostly more negative than the measured ones. This layer's mean shift is negative from the blank and positive from the stack with no layer, so the calculation doesn't show which way it moves a threshold.", "threshold_shift_of_all_cells_V": {"mean": -0.104, "standard_error": 0.07, "cells": 127, "mean_from_the_stack_with_no_layer": 0.164}, "r2SCAN": {"vacuum_step_hafnia_less_silica_eV": 0.215, "slab_gap_eV": 2.872, "highest_filled_state_shares": {"O": 0.95, "Si": 0.0, "Hf": 0.05, "W": 0.0, "Lu": 0.01}, "lowest_empty_state_shares": {"O": 0.38, "Si": 0.0, "Hf": 0.04, "W": 0.55, "Lu": 0.04}, "threshold_shift_V": -0.762, "largest_force_left_eV_per_angstrom": 0.03, "dopants": {"Lu": {"effective_coordination_number": 4.79, "oxygen_bond_angstrom": 2.165, "share_of_its_oxygens_on_Si": 0.52, "share_of_its_oxygens_on_Hf": 0.45}, "W": {"effective_coordination_number": 4.72, "oxygen_bond_angstrom": 1.832, "share_of_its_oxygens_on_Si": 0.1, "share_of_its_oxygens_on_Hf": 0.6}}, "Si_O_Si_bridges": 39, "oxygens_on_one_Si": 16, "O_O_bonds": 0}, "structure_from_the_learned_potentials": {"cell_angstrom": [10.5, 10.5, 30.0], "elements": "O O Si Si O O O O O Si O O O Si Si Si O O Si O Si O O Si O Si O Si O O O O O O O Si Si O Si O Si Si Si O O O Si Si O Si O O O O Si O O Si O O O O O O Si O O O O O Si O Hf O O O O Hf Hf Hf O O O O O Hf O Hf O Hf O O O O Hf Hf O O Hf O O O Hf Hf Hf O O O O Hf O O Hf O O Hf Hf O O O O O O O O Hf O Hf O O O O Hf O O O Hf Hf O Hf O O Hf O O O O W O O Lu O Lu O W Lu Lu Lu O O O O Lu O O O O", "tags": "01011100010100111110101100111011011000000010000101000001101110110101001122121222111121212111222212121112122211222112112212211112111212212221121211111111111111111111111", "positions_angstrom": [[4.548, 9.423, 6.439], [9.81, 3.534, 9.602], [1.286, 8.733, 9.048], [0.372, 2.242, 9.958], [1.306, 8.947, 18.883], [3.819, 1.453, 10.894], [8.358, 1.677, 8.61], [8.595, 7.397, 7.903], [8.01, 4.345, 7.715], [4.198, 5.471, 10.217], [7.079, 8.586, 5.95], [10.107, 1.154, 10.861], [4.397, 6.359, 8.826], [4.321, 5.8, 7.33], [6.22, 1.384, 13.313], [2.619, 2.031, 11.749], [8.969, 8.683, 10.242], [9.934, 1.798, 15.495], [9.286, 4.811, 10.921], [0.946, 1.65, 8.592], [9.355, 7.444, 9.339], [2.76, 8.645, 8.361], [6.04, 1.513, 9.855], [3.042, 4.158, 13.915], [8.089, 6.135, 5.723], [7.242, 4.876, 6.37], [4.952, 0.453, 13.71], [4.626, 2.316, 9.81], [3.15, 3.207, 12.638], [6.336, 0.711, 5.468], [5.952, 2.668, 12.466], [2.677, 5.46, 10.756], [6.229, 2.314, 7.507], [6.52, 8.21, 11.963], [2.608, 5.863, 15.968], [0.662, 1.818, 6.981], [0.393, 9.435, 6.374], [3.767, 2.085, 8.441], [6.037, 2.273, 5.909], [2.039, 2.406, 6.405], [8.977, 3.139, 8.178], [6.831, 1.205, 8.507], [1.631, 6.612, 14.994], [0.237, 0.528, 6.075], [6.647, 10.227, 7.886], [4.456, 2.57, 5.768], [3.451, 2.866, 7.024], [0.551, 0.01, 11.533], [1.895, 8.942, 5.932], [1.54, 5.868, 11.851], [9.952, 2.892, 6.896], [6.951, 3.549, 5.398], [3.434, 4.455, 7.306], [9.718, 8.455, 5.78], [8.378, 7.651, 6.315], [4.726, 3.931, 10.028], [0.215, 4.959, 11.621], [3.227, 8.516, 6.787], [1.984, 8.096, 14.598], [1.244, 7.392, 11.962], [2.401, 3.502, 17.609], [3.613, 6.975, 6.459], [3.828, 8.337, 11.141], [5.144, 6.041, 11.47], [6.135, 9.835, 6.389], [8.885, 6.029, 9.995], [0.512, 7.299, 9.225], [4.579, 7.945, 13.517], [0.296, 9.447, 7.987], [5.799, 5.492, 6.764], [5.027, 7.682, 11.918], [1.357, 9.675, 10.387], [1.495, 0.114, 23.073], [5.329, 8.868, 22.593], [4.956, 2.44, 16.461], [0.126, 0.117, 24.545], [4.115, 7.095, 20.303], [9.332, 1.863, 24.173], [1.494, 7.114, 23.071], [9.332, 8.862, 24.175], [2.726, 0.552, 16.988], [6.405, 8.804, 18.909], [6.439, 3.509, 20.932], [8.595, 1.537, 19.873], [5.375, 7.117, 24.552], [2.346, 0.092, 19.104], [8.186, 0.113, 24.601], [5.32, 5.52, 20.454], [2.606, 1.864, 22.789], [0.22, 5.409, 20.512], [6.378, 0.108, 20.937], [1.254, 7.125, 21.061], [0.127, 7.116, 24.546], [8.186, 3.614, 24.6], [4.079, 8.862, 24.176], [6.743, 7.114, 23.078], [3.223, 2.041, 19.398], [0.079, 5.369, 22.588], [8.595, 6.768, 15.29], [7.854, 1.864, 22.789], [1.583, 2.822, 10.777], [8.197, 7.11, 17.149], [0.145, 8.678, 20.387], [1.494, 3.614, 23.072], [7.454, 0.05, 19.202], [8.186, 7.113, 24.602], [5.375, 0.116, 24.55], [7.855, 5.365, 22.788], [3.727, 0.048, 20.889], [4.869, 1.774, 20.596], [7.857, 8.863, 22.789], [5.375, 3.616, 24.552], [4.078, 5.363, 24.178], [1.371, 3.526, 20.87], [3.97, 3.84, 20.855], [4.079, 1.862, 24.178], [7.741, 7.284, 19.061], [5.959, 1.556, 18.82], [0.08, 8.868, 22.589], [5.328, 5.368, 22.594], [4.305, 4.818, 18.633], [0.126, 3.615, 24.544], [2.934, 3.614, 24.6], [8.872, 9.213, 19.578], [0.945, 0.158, 20.857], [10.452, 1.996, 20.342], [9.495, 6.833, 19.926], [6.744, 0.113, 23.078], [6.833, 5.46, 19.035], [7.478, 5.418, 14.522], [6.612, 7.154, 20.963], [2.934, 0.113, 24.6], [4.741, 0.627, 17.106], [0.079, 1.868, 22.587], [2.608, 8.864, 22.785], [4.171, 9.814, 18.644], [9.331, 5.364, 24.174], [6.743, 3.614, 23.078], [5.328, 1.869, 22.594], [5.999, 9.237, 14.187], [0.722, 1.536, 18.576], [2.933, 7.113, 24.599], [4.931, 8.872, 20.403], [2.606, 5.364, 22.787], [1.836, 0.73, 12.359], [8.176, 3.407, 17.004], [1.671, 5.359, 19.172], [2.815, 3.955, 19.344], [9.512, 3.893, 19.926], [10.42, 9.655, 12.676], [6.36, 4.641, 12.954], [7.904, 8.365, 14.297], [8.423, 9.075, 12.216], [5.678, 9.763, 16.011], [8.259, 1.947, 16.04], [4.058, 4.345, 16.465], [2.489, 8.849, 12.765], [1.395, 2.042, 16.505], [4.524, 4.666, 14.279], [0.033, 6.357, 15.066], [2.069, 5.461, 13.427], [8.111, 4.239, 11.743], [7.59, 3.444, 19.185], [2.397, 3.287, 15.079], [7.262, 0.167, 12.963], [7.936, 0.599, 17.148], [7.091, 2.022, 14.658]]}, "structure_after_r2SCAN": {"cell_angstrom": [10.5, 10.5, 30.0], "elements": "O O Si Si O O O O O Si O O O Si Si Si O O Si O Si O O Si O Si O Si O O O O O O O Si Si O Si O Si Si Si O O O Si Si O Si O O O O Si O O Si O O O O O O Si O O O O O Si O Hf O O O O Hf Hf Hf O O O O O Hf O Hf O Hf O O O O Hf Hf O O Hf O O O Hf Hf Hf O O O O Hf O O Hf O O Hf Hf O O O O O O O O Hf O Hf O O O O Hf O O O Hf Hf O Hf O O Hf O O O O W O O Lu O Lu O W Lu Lu Lu O O O O Lu O O O O", "tags": "01011100010100111110101100111011011000000010000101000001101110110101001122121222111121212111222212121112122211222112112212211112111212212221121211111111111111111111111", "positions_angstrom": [[4.548, 9.423, 6.439], [9.805, 3.47, 9.632], [1.286, 8.733, 9.048], [0.385, 2.192, 9.987], [1.367, 8.769, 19.194], [3.851, 1.462, 10.922], [8.358, 1.677, 8.61], [8.595, 7.397, 7.903], [8.01, 4.345, 7.715], [4.219, 5.472, 10.253], [7.079, 8.586, 5.95], [10.139, 1.089, 10.89], [4.397, 6.359, 8.826], [4.321, 5.8, 7.33], [6.394, 1.192, 13.473], [2.64, 1.974, 11.8], [8.946, 8.539, 10.354], [9.912, 1.599, 15.904], [9.311, 4.761, 10.945], [0.946, 1.65, 8.592], [9.357, 7.386, 9.354], [2.76, 8.645, 8.361], [6.044, 1.529, 9.847], [3.037, 3.969, 14.12], [8.089, 6.135, 5.723], [7.242, 4.876, 6.37], [5.095, 0.267, 13.775], [4.624, 2.317, 9.814], [3.136, 3.092, 12.772], [6.336, 0.711, 5.468], [6.166, 2.479, 12.605], [2.707, 5.402, 10.836], [6.229, 2.314, 7.507], [6.489, 8.202, 12.066], [2.626, 5.582, 16.057], [0.662, 1.818, 6.981], [0.393, 9.435, 6.374], [3.767, 2.085, 8.441], [6.037, 2.273, 5.909], [2.039, 2.406, 6.405], [8.977, 3.139, 8.178], [6.831, 1.205, 8.507], [1.622, 6.367, 15.14], [0.237, 0.528, 6.075], [6.647, 10.227, 7.886], [4.456, 2.57, 5.768], [3.451, 2.866, 7.024], [0.586, -0.053, 11.565], [1.895, 8.942, 5.932], [1.573, 5.725, 11.971], [9.952, 2.892, 6.896], [6.951, 3.549, 5.398], [3.434, 4.455, 7.306], [9.718, 8.455, 5.78], [8.378, 7.651, 6.315], [4.743, 3.93, 10.027], [0.238, 4.846, 11.658], [3.227, 8.516, 6.787], [1.954, 7.865, 14.761], [1.218, 7.238, 12.109], [2.488, 3.313, 17.851], [3.613, 6.975, 6.459], [3.77, 8.259, 11.323], [5.164, 6.005, 11.514], [6.135, 9.835, 6.389], [8.966, 5.916, 9.921], [0.512, 7.299, 9.225], [4.606, 7.775, 13.665], [0.296, 9.447, 7.987], [5.799, 5.492, 6.764], [5.014, 7.618, 12.051], [1.356, 9.636, 10.388], [1.557, -0.08, 23.394], [5.392, 8.674, 22.915], [5.053, 2.214, 16.73], [0.188, -0.076, 24.867], [4.191, 6.9, 20.62], [9.394, 1.67, 24.494], [1.556, 6.92, 23.393], [9.394, 8.668, 24.497], [2.816, 0.376, 17.292], [6.485, 8.606, 19.205], [6.493, 3.3, 21.25], [8.701, 1.323, 20.163], [5.437, 6.923, 24.873], [2.427, -0.104, 19.429], [8.249, -0.08, 24.922], [5.398, 5.34, 20.767], [2.669, 1.67, 23.11], [0.301, 5.218, 20.825], [6.466, -0.089, 21.252], [1.316, 6.929, 21.371], [0.189, 6.923, 24.867], [8.248, 3.421, 24.921], [4.141, 8.669, 24.498], [6.805, 6.92, 23.399], [3.326, 1.858, 19.682], [0.142, 5.176, 22.91], [8.591, 6.508, 15.529], [7.917, 1.67, 23.11], [1.611, 2.756, 10.802], [8.206, 6.86, 17.388], [0.209, 8.481, 20.696], [1.556, 3.42, 23.393], [7.535, -0.151, 19.528], [8.248, 6.919, 24.924], [5.437, -0.078, 24.871], [7.918, 5.171, 23.11], [3.809, -0.143, 21.188], [4.954, 1.589, 20.914], [7.919, 8.67, 23.111], [5.437, 3.422, 24.873], [4.141, 5.17, 24.499], [1.466, 3.336, 21.171], [4.026, 3.683, 21.134], [4.142, 1.669, 24.5], [7.822, 7.083, 19.335], [6.031, 1.357, 19.142], [0.142, 8.675, 22.91], [5.391, 5.175, 22.916], [4.375, 4.629, 18.89], [0.188, 3.422, 24.865], [2.996, 3.421, 24.921], [8.951, 8.993, 19.835], [1.028, -0.036, 21.175], [10.542, 1.806, 20.677], [9.576, 6.625, 20.202], [6.806, -0.081, 23.399], [6.919, 5.258, 19.372], [7.504, 5.141, 14.736], [6.687, 6.977, 21.267], [2.997, -0.08, 24.922], [4.828, 0.402, 17.418], [0.142, 1.675, 22.908], [2.67, 8.671, 23.107], [4.245, 9.603, 18.944], [9.393, 5.17, 24.495], [6.805, 3.421, 23.399], [5.39, 1.676, 22.915], [6.031, 9.056, 14.368], [0.828, 1.37, 18.907], [2.996, 6.92, 24.92], [5.022, 8.672, 20.714], [2.669, 5.171, 23.108], [1.869, 0.66, 12.378], [8.094, 3.206, 17.315], [1.73, 5.143, 19.439], [2.895, 3.761, 19.615], [9.583, 3.69, 20.283], [10.504, 9.56, 12.716], [6.373, 4.479, 13.122], [7.911, 8.063, 14.451], [8.493, 8.822, 12.413], [5.636, 9.569, 16.17], [8.207, 1.749, 16.347], [4.128, 4.104, 16.689], [2.411, 8.715, 12.959], [1.448, 1.836, 16.815], [4.546, 4.441, 14.442], [0.027, 6.11, 15.24], [2.064, 5.272, 13.556], [8.105, 4.307, 11.796], [7.676, 3.239, 19.522], [2.429, 3.029, 15.256], [7.464, -0.018, 13.198], [7.843, 0.373, 17.414], [7.148, 1.816, 14.877]]}, "run_times": ["melt and quench of 2 cells with the learned potential PET-MAD, 64 runs (167 atoms): 3,317 to 6,830 s each on 4 vCPUs (AMD EPYC).", "r²SCAN relaxation, 128 runs (167 atoms): 148 to 882 s each on 16 vCPUs (AMD EPYC, Intel Xeon).", "HSE06 single point, 4 runs (167 atoms): 535 to 853 s each on 16 vCPUs (AMD EPYC, Intel Xeon)."]}